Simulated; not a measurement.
{"formula": "Sc2Co2Sn", "space_group": "Cmmm", "property": "Bader charges", "method": {"name": "r²SCAN, with Bader's analysis of the density", "program": "our DFT code", "known_error": "In our tests on over 100 crystals, our DFT code's and VASP's mean charges of an element differed by 0.01 e in the median, and by about 0.3 e at most, in perchlorates, where our DFT code's match a calculation with all the electrons."}, "notes": ["A Bader charge is not an oxidation state: in a salt it's usually smaller, and in an alloy it also counts how the atoms share the space.", "Our own script averages the atoms' charges, and gives any maximum of the density on a bond between two like atoms of a non-metal or metalloid to those atoms.", "Electrons between the atoms, as in an electride, count as an atom's unless the density has a maximum there.", "The values leave out spin–orbit coupling.", "The remaining notes are on the crystal's structure and ground state.", "r²SCAN puts the magnetic metals Cr, Fe and Co too low in energy beside many of their compounds, so one that has been made can seem unstable, most of all where that element is among its competing phases.", "r²SCAN can give a metal moments that are too large, or that the real one lacks, and can choose the wrong order."], "caution": "The crystal's structure or ground state is in some doubt; see the notes after the results.", "values": {"mean_charges_e": {"Sc": 1.5, "Co": -0.99, "Sn": -1.01}, "mean_basin_volumes_Å3": {"Sc": 11.3, "Co": 17.7, "Sn": 29.6}}, "structure": {"cell": {"a": 3.708, "b": 13.7, "c": 3.45}, "sites": [["Sc", "4i", 0, 0.1361, 0], ["Co", "4j", 0, 0.3015, 0.5], ["Sn", "2c", 0.5, 0, 0.5]], "relaxed_in": "r²SCAN", "starting_structure": "a calculated one from the Alexandria database"}, "ground_state": {"method": "r²SCAN", "program": "our DFT code", "energy_above_hull_meV_per_atom": 62, "magnetic_order": "ferromagnetic", "kind_of_order_is_decided_in_this_method": false}, "notes_on_the_results": {"notes": ["The remaining notes are on the crystal's structure and ground state.", "The magnetic order is undecided, since the lowest states are too close to rank with confidence."]}, "run_times": {"this_property": ["Our DFT code, r²SCAN single point with Bader charges (5 atoms, 1,080 k-points, spin-polarised): 80 s on 4 vCPUs (Intel Xeon)."]}}